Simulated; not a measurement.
{"formula": "HoAl3(BO3)4", "space_group": "R32", "property": "electric field gradients and quadrupole couplings", "method": {"name": "r²SCAN", "program": "our DFT code", "known_error": "In our tests on 74 crystals, 83 quadrupole couplings of various elements lay typically 10% from the measured ones, and within 25% four times in five, though small ones can be far off."}, "notes": ["The gradients are for atoms at rest. Vzz is the tensor's principal value of largest size. A coupling is the size of eQVzz/h, for the isotope's tabulated quadrupole moment Q (Stone, IAEA, INDC(NDS)-0833, 2021). A site's number counts its element's sites in the structure's order.", "Any hyperfine field from the 4f moments of Ho is left out.", "The remaining notes are on the crystal's structure and ground state.", "Ho is calculated as trivalent, with its 4f electrons held in the core, so their moment and levels are left out. Its PAW file is pslibrary's, regenerated with an added f projector that was set by agreement with VASP.", "The gap in r²SCAN is usually too narrow, but the 4f levels that are left out, above all Pr's and Tb's, can really lie inside a wide gap, and make the real one narrower still."], "caution": "Some of these results are doubtful; see the notes after them.", "values": {"sites": {"Ho": {"Vzz_1e21_V_per_m2": null}, "Al": {"Vzz_1e21_V_per_m2": -0.35, "asymmetry": 0.37, "Vzz_axis": "at 46° to its shortest bond (to O)", "isotope": "27Al", "quadrupole_coupling_size_MHz": 1.24, "highest_NQR_line_MHz": 0.362}, "B1": {"Vzz_1e21_V_per_m2": 2.99, "asymmetry": 0.0, "isotope": "11B", "quadrupole_coupling_size_MHz": 2.93, "highest_NQR_line_MHz": 1.47}, "B2": {"Vzz_1e21_V_per_m2": 2.85, "asymmetry": 0.06, "isotope": "11B", "quadrupole_coupling_size_MHz": 2.79, "highest_NQR_line_MHz": 1.4}, "O1": {"Vzz_1e21_V_per_m2": -6.23, "asymmetry": 0.86, "isotope": "17O", "quadrupole_coupling_size_MHz": 3.86, "highest_NQR_line_MHz": 1.04}, "O2": {"Vzz_1e21_V_per_m2": -8.31, "asymmetry": 0.65, "isotope": "17O", "quadrupole_coupling_size_MHz": 5.14, "highest_NQR_line_MHz": 1.44}, "O3": {"Vzz_1e21_V_per_m2": -6.4, "asymmetry": 0.9, "isotope": "17O", "quadrupole_coupling_size_MHz": 3.96, "highest_NQR_line_MHz": 1.06}}}, "structure": {"cell": {"a": 9.276, "c": 7.208}, "sites": [["Ho", "3a", 0, 0, 0], ["Al", "9d", 0.5556, 0, 0], ["B", "3b", 0, 0, 0.5], ["B", "9e", 0.4433, 0, 0.5], ["O", "9e", 0.5916, 0, 0.5], ["O", "9e", 0.8512, 0, 0.5], ["O", "18f", 0.033, 0.2164, 0.1872]], "relaxed_in": "r²SCAN", "starting_structure": "a measured one from the Crystallography Open Database"}, "ground_state": {"method": "r²SCAN", "program": "our DFT code", "energy_above_hull_meV_per_atom": 0, "magnetic_order_without_4f_moments": "none"}, "notes_on_the_results": {"notes": ["In 10²¹ V/m², Vzz comes out as −10.0 (asymmetry 0.00) at Ho. That isn't given as a value, since the 4f electrons are frozen as a round shell, which leaves out their own gradient.", "By Löwdin's projections, Al's p orbital along the axis of Vzz holds 0.42 electrons, and the two across it 0.39 each on average. These counts move charge from anions to cations, so they compare only between sites with like neighbours, and to about 0.03 electron. In our tests an imbalance of under 0.2 electron followed the gradient poorly.", "Where the asymmetry is near 1, Vzz's sign and axis say little."]}, "run_times": {"this_property": ["Our DFT code, r²SCAN single point with electric field gradients (20 atoms, 208 k-points): 13 s on 4 vCPUs (AMD EPYC).", "Our DFT code, r²SCAN single point (20 atoms, 208 k-points): 23 s on 4 vCPUs (AMD EPYC).", "Together these used 2.4 vCPU-minutes."]}}